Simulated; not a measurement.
{"material": "amorphous SiO₂/largely crystalline HfO₂ with an oxide layer of 75% Ba and 25% Y", "family": "dipole layers between amorphous silica and largely crystalline hafnia", "design": {"dopant": "Ba", "codopant": "Y", "share": 25}, "added_cations_1e14_per_cm2": {"Ba": 5.44, "Y": 1.81}, "method": "Learned potentials made this structure. NEP89 quenched the two films, and PET-MAD relaxed them, and then, with every mass set to 25 u, melted the middle of the stack at 5000 K, held it at 3200 K for 4.5 ps, cooled it to 1400 K in 9 ps and then to 100 K, and relaxed it. r²SCAN at 500 eV (PAW, Γ point, dipole correction) then relaxed it for up to 12 steps, towards 0.12 eV/Å. Atoms tagged 0 stayed where the potentials put them, and those tagged 2 moved as one body. The undoped stacks' and crystalline oxides' values were calculated beforehand in the DFT code, with the same PAW files. A threshold shift is the vacuum step of a blank, which is the same stack with a layer of HfO₂, less this stack's.", "check_against_measurements": "This method missed its check: for six elements, differences between mean shifts were 0.32 V off, where 0.25 was allowed and predicting no change gives 0.44. That supports a large change's direction, and not its size. The other quantities are unchecked. No measured shift was compared for Ba. Measured with Y alone, in other stacks: −0.14 V for 0.1 nm of its oxide, and −0.22 V for 0.7 nm (Zheng et al., IEEE Transactions on Electron Devices, 2022).", "limits": "There is no silicon channel, gate metal or fixed charge, and the layer was put at the interface by hand. The potentials have no explicit long-range electrostatics. PET-MAD's energies favour large dipoles more than r²SCAN's do, so it probably exaggerates differences between layers. The slab's free faces can set its gap. The melt's height is fixed by an assumed volume for each oxide, which the added thickness mostly repeats.", "note": "This is one small glass. Its step scatters from glass to glass by 0.6 to 1.2 V, depending on the layer, so only the mean of many is a prediction. A state's shares are as the DFT code divides it among the atoms, and another division would give other shares.", "zero_of_the_shifts": "The blank only adds HfO₂ to HfO₂, which should shift nothing, yet its vacuum step lies 0.26 ± 0.05 V from that of the stack with no layer, for an unknown cause. So the zero of these shifts is unsure by about that much, and those from the blank were mostly more negative than the measured ones.", "threshold_shift_of_all_cells_V": {"mean": -1.22, "standard_error": 0.086, "cells": 128, "mean_from_the_stack_with_no_layer": -0.955}, "r2SCAN": {"vacuum_step_hafnia_less_silica_eV": -0.615, "slab_gap_eV": 3.879, "highest_filled_state_shares": {"Si": 0.01, "O": 0.93, "Hf": 0.02, "Ba": 0.03, "Y": 0.01}, "lowest_empty_state_shares": {"Si": 0.0, "O": 0.43, "Hf": 0.56, "Ba": 0.01, "Y": 0.0}, "threshold_shift_V": -0.626, "largest_force_left_eV_per_angstrom": 0.053, "dopants": {"Ba": {"effective_coordination_number": 5.94, "oxygen_bond_angstrom": 2.763, "share_of_its_oxygens_on_Si": 0.45, "share_of_its_oxygens_on_Hf": 0.74}, "Y": {"effective_coordination_number": 4.78, "oxygen_bond_angstrom": 2.184, "share_of_its_oxygens_on_Si": 0.45, "share_of_its_oxygens_on_Hf": 0.73}}, "Si_O_Si_bridges": 41, "oxygens_on_one_Si": 14, "O_O_bonds": 0}, "structure_from_the_learned_potentials": {"cell_angstrom": [10.5, 10.5, 30.0], "elements": "Si Si O O O O Si Si O Si Si Si O O Si O O O O O Si Si Si O Si Si O O Si Si O Si O O O O O Si Si O O O O O O O O O O O Si O Si O O O Si O O O Si O O O O O O O O Si Si O O O O O Hf Hf Hf O O O Hf O O O O O Hf O Hf O Hf O O O O Hf O O Hf O Hf Hf Hf O O Hf Hf O Hf O O O O O Hf O O O O O Hf Hf Hf O Hf O Hf O O O O O O Hf O O O O O Hf O Hf O O O O Ba O Ba Y Ba O Ba O O Ba Y Ba O", "tags": "11101110100010000010101010011111000100001110011001001010010111100110010111211111121212222121212112221222111211222212111221212112221111222222112111111111111111111", "positions_angstrom": [[4.453, 7.736, 17.862], [8.076, 1.142, 9.444], [1.842, 5.663, 9.776], [2.651, 1.291, 7.454], [3.144, 6.776, 17.665], [8.625, 8.759, 12.939], [4.417, 8.002, 12.539], [8.625, 1.405, 6.344], [6.714, 4.545, 11.636], [2.862, 2.906, 7.384], [1.826, 6.92, 8.737], [10.411, 3.842, 6.294], [3.455, 6.647, 12.569], [6.499, 3.457, 7.618], [7.624, 4.631, 7.662], [4.256, 3.054, 6.463], [7.015, 5.874, 6.838], [8.949, 10.359, 5.922], [6.023, 7.768, 12.637], [7.37, 8.236, 5.796], [10.26, 2.473, 11.114], [3.783, 0.12, 7.491], [2.255, 4.132, 10.077], [3.461, 9.398, 6.46], [7.264, 8.77, 12.068], [7.291, 8.768, 9.002], [8.755, 1.414, 7.987], [8.009, 3.418, 16.132], [8.459, 4.859, 15.498], [7.705, 3.93, 10.505], [9.404, 1.188, 10.442], [3.383, 5.061, 12.781], [2.096, 7.242, 5.591], [6.136, 8.044, 8.112], [7.091, 1.838, 5.858], [2.906, 1.622, 16.411], [9.135, 4.276, 7.207], [0.604, 6.722, 6.078], [6.324, 7.329, 6.648], [3.176, 3.6, 8.843], [10.001, 4.682, 14.892], [0.218, 2.082, 12.58], [7.174, 2.411, 10.033], [7.843, 4.937, 9.225], [9.776, 2.42, 5.712], [7.509, 8.197, 10.497], [1.736, 8.264, 9.645], [1.421, 3.504, 6.877], [3.222, 7.095, 7.914], [9.159, 3.69, 11.16], [3.409, 7.758, 6.436], [8.639, 8.682, 8.043], [6.39, 4.261, 13.227], [4.869, 7.239, 5.927], [4.086, 8.581, 11.043], [10.0, 7.893, 5.813], [8.78, 8.806, 6.394], [2.207, 10.384, 11.145], [7.026, 10.352, 9.25], [4.786, 4.665, 13.516], [1.111, 5.081, 14.986], [7.382, 5.089, 14.254], [1.021, 3.097, 10.255], [5.224, 0.85, 7.267], [3.758, 9.966, 8.952], [2.022, 4.593, 13.617], [3.224, 4.157, 11.412], [0.204, 5.249, 5.458], [0.657, 6.54, 7.696], [2.891, 9.33, 10.195], [5.748, 2.313, 6.746], [6.695, 10.281, 12.101], [1.394, 4.445, 18.876], [9.176, 1.982, 19.908], [7.949, 2.436, 24.537], [9.147, 9.882, 20.215], [7.82, 5.699, 18.716], [5.224, 4.047, 20.173], [5.931, 7.645, 20.27], [1.114, 9.426, 20.929], [3.396, 1.156, 13.849], [2.699, 5.941, 24.531], [9.871, 7.879, 20.375], [10.39, 2.439, 24.48], [1.064, 2.495, 20.91], [7.951, 5.935, 24.532], [2.692, 9.44, 24.534], [10.344, 7.692, 22.523], [9.095, 7.688, 24.11], [8.299, 5.991, 16.675], [6.508, 9.436, 23.01], [0.142, 2.298, 17.296], [9.096, 0.685, 24.112], [1.209, 6.66, 15.011], [7.622, 4.183, 22.72], [2.101, 9.56, 16.251], [6.389, 9.575, 20.855], [3.842, 0.687, 24.11], [5.095, 0.686, 22.525], [7.624, 0.684, 22.724], [3.881, 10.249, 15.294], [5.095, 7.685, 22.523], [3.843, 7.689, 24.107], [3.845, 4.188, 24.111], [0.28, 0.669, 20.357], [9.172, 4.178, 18.624], [5.688, 0.444, 15.559], [1.259, 5.941, 23.004], [0.386, 0.252, 16.662], [4.239, 8.453, 19.355], [6.509, 5.935, 23.009], [7.623, 7.687, 22.722], [5.095, 4.186, 22.527], [10.346, 0.687, 22.524], [1.499, 0.82, 18.733], [10.392, 5.94, 24.477], [2.316, 6.093, 19.464], [8.844, 0.752, 16.505], [1.094, 5.816, 20.996], [2.373, 7.692, 22.716], [2.374, 0.69, 22.718], [4.7, 8.736, 16.662], [6.508, 2.433, 23.01], [8.646, 2.335, 17.719], [1.256, 9.441, 23.004], [6.324, 2.347, 20.891], [7.535, 0.758, 20.285], [10.387, 9.441, 24.479], [1.259, 2.44, 23.006], [2.698, 2.44, 24.536], [9.195, 5.909, 20.352], [7.894, 7.737, 19.422], [6.529, 5.791, 20.812], [7.065, 1.107, 18.452], [5.134, 9.436, 24.477], [9.096, 4.185, 24.107], [5.14, 2.436, 24.484], [5.141, 5.94, 24.483], [7.944, 9.436, 24.542], [2.374, 4.189, 22.72], [6.431, 4.226, 18.62], [10.366, 4.204, 20.308], [10.345, 4.186, 22.521], [2.076, 2.712, 17.843], [4.047, 5.706, 20.244], [1.816, 4.061, 16.046], [0.423, 0.539, 14.721], [5.851, 6.947, 18.249], [5.368, 2.819, 16.191], [6.422, 2.704, 13.525], [3.838, 0.396, 20.211], [1.22, 7.743, 16.839], [8.291, 1.019, 13.846], [10.039, 9.014, 17.018], [4.748, 1.218, 11.677], [3.856, 8.944, 13.718], [3.829, 2.954, 19.052], [7.413, 9.086, 16.696], [1.688, 2.223, 14.285], [0.742, 9.122, 12.919], [0.766, 7.454, 19.018]]}, "structure_after_r2SCAN": {"cell_angstrom": [10.5, 10.5, 30.0], "elements": "Si Si O O O O Si Si O Si Si Si O O Si O O O O O Si Si Si O Si Si O O Si Si O Si O O O O O Si Si O O O O O O O O O O O Si O Si O O O Si O O O Si O O O O O O O O Si Si O O O O O Hf Hf Hf O O O Hf O O O O O Hf O Hf O Hf O O O O Hf O O Hf O Hf Hf Hf O O Hf Hf O Hf O O O O O Hf O O O O O Hf Hf Hf O Hf O Hf O O O O O O Hf O O O O O Hf O Hf O O O O Ba O Ba Y Ba O Ba O O Ba Y Ba O", "tags": "11101110100010000010101010011111000100001110011001001010010111100110010111211111121212222121212112221222111211222212111221212112221111222222112111111111111111111", "positions_angstrom": [[4.372, 7.18, 17.508], [8.061, 1.14, 9.424], [1.854, 5.671, 9.791], [2.651, 1.291, 7.454], [3.062, 6.213, 17.302], [8.558, 8.477, 12.929], [4.371, 7.764, 12.364], [8.625, 1.405, 6.344], [6.591, 4.499, 11.54], [2.862, 2.906, 7.384], [1.826, 6.92, 8.737], [10.411, 3.842, 6.294], [3.421, 6.405, 12.459], [6.499, 3.457, 7.618], [7.624, 4.631, 7.662], [4.256, 3.054, 6.463], [7.015, 5.874, 6.838], [8.949, 10.359, 5.922], [5.968, 7.516, 12.493], [7.37, 8.236, 5.796], [10.216, 2.486, 11.05], [3.783, 0.12, 7.491], [2.208, 4.108, 10.034], [3.461, 9.398, 6.46], [7.222, 8.549, 12.033], [7.291, 8.768, 9.002], [8.755, 1.414, 7.987], [7.91, 2.953, 15.873], [8.388, 4.416, 15.318], [7.65, 3.908, 10.471], [9.37, 1.179, 10.421], [3.338, 4.828, 12.712], [2.096, 7.242, 5.591], [6.136, 8.044, 8.112], [7.091, 1.838, 5.858], [2.734, 1.13, 16.165], [9.135, 4.276, 7.207], [0.604, 6.722, 6.078], [6.324, 7.329, 6.648], [3.176, 3.6, 8.843], [9.89, 4.218, 14.656], [0.227, 2.08, 12.475], [7.141, 2.396, 9.973], [7.843, 4.937, 9.225], [9.776, 2.42, 5.712], [7.521, 8.103, 10.44], [1.665, 8.285, 9.583], [1.421, 3.504, 6.877], [3.222, 7.095, 7.914], [9.086, 3.671, 11.165], [3.409, 7.758, 6.436], [8.639, 8.682, 8.043], [6.306, 4.041, 13.088], [4.869, 7.239, 5.927], [4.034, 8.332, 10.868], [10.0, 7.893, 5.813], [8.78, 8.806, 6.394], [2.255, 10.265, 11.204], [7.026, 10.352, 9.25], [4.714, 4.402, 13.469], [0.976, 4.657, 14.8], [7.295, 4.805, 14.141], [0.913, 3.137, 10.121], [5.224, 0.85, 7.267], [3.758, 9.966, 8.952], [1.969, 4.32, 13.464], [3.197, 3.975, 11.327], [0.204, 5.249, 5.458], [0.657, 6.54, 7.696], [2.877, 9.265, 10.166], [5.748, 2.313, 6.746], [6.646, 10.049, 12.078], [1.32, 3.934, 18.561], [9.071, 1.352, 19.612], [7.881, 1.822, 24.203], [9.056, 9.274, 19.959], [7.736, 5.131, 18.489], [5.167, 3.455, 19.862], [5.792, 7.027, 19.947], [1.041, 8.833, 20.599], [3.562, 0.974, 13.739], [2.631, 5.327, 24.197], [9.776, 7.306, 20.082], [10.323, 1.825, 24.146], [0.999, 1.899, 20.559], [7.883, 5.321, 24.198], [2.625, 8.826, 24.201], [10.277, 7.078, 22.189], [9.028, 7.074, 23.776], [8.303, 5.51, 16.514], [6.441, 8.822, 22.676], [0.029, 1.786, 17.148], [9.029, 0.071, 23.778], [0.986, 6.243, 14.837], [7.554, 3.569, 22.386], [2.0, 9.096, 15.9], [6.272, 8.953, 20.526], [3.775, 0.073, 23.776], [5.027, 0.072, 22.191], [7.556, 0.07, 22.39], [3.818, 9.921, 15.127], [5.028, 7.071, 22.189], [3.775, 7.075, 23.773], [3.777, 3.574, 23.778], [0.188, 0.07, 20.027], [9.058, 3.594, 18.398], [5.587, 0.095, 15.53], [1.192, 5.327, 22.67], [0.342, -0.162, 16.351], [4.104, 7.855, 19.016], [6.441, 5.321, 22.675], [7.555, 7.073, 22.388], [5.027, 3.572, 22.193], [10.278, 0.073, 22.19], [1.458, 0.237, 18.433], [10.324, 5.326, 24.143], [2.278, 5.563, 19.149], [8.796, 0.326, 16.124], [1.078, 5.207, 20.677], [2.305, 7.077, 22.382], [2.306, 0.076, 22.385], [4.602, 8.236, 16.353], [6.44, 1.819, 22.676], [8.5, 1.792, 17.453], [1.189, 8.827, 22.671], [6.243, 1.747, 20.559], [7.452, 0.128, 19.984], [10.319, 8.827, 24.146], [1.192, 1.825, 22.673], [2.63, 1.826, 24.202], [9.152, 5.342, 20.085], [7.791, 7.145, 19.157], [6.478, 5.174, 20.471], [7.018, 0.445, 18.15], [5.066, 8.822, 24.144], [9.028, 3.57, 23.774], [5.072, 1.822, 24.15], [5.074, 5.326, 24.149], [7.876, 8.822, 24.209], [2.306, 3.575, 22.386], [6.349, 3.616, 18.294], [10.318, 3.643, 20.0], [10.278, 3.571, 22.188], [1.968, 2.178, 17.654], [4.035, 5.187, 19.901], [1.69, 3.592, 15.81], [0.439, 0.166, 14.395], [5.761, 6.388, 17.908], [5.203, 2.504, 15.852], [6.388, 2.468, 13.244], [3.777, -0.191, 19.861], [1.133, 7.331, 16.64], [8.375, 0.828, 13.603], [9.991, 8.646, 16.86], [4.782, 1.064, 11.533], [3.767, 8.716, 13.496], [3.738, 2.401, 18.8], [7.343, 8.667, 16.402], [1.726, 1.873, 14.061], [0.746, 8.577, 12.874], [0.701, 6.885, 18.749]]}, "run_times": ["melt and quench of 2 cells with the learned potential PET-MAD, 64 runs (161 atoms): 1,936 to 6,638 s each on 4 vCPUs (AMD EPYC, Intel Xeon).", "r²SCAN relaxation, 128 runs (161 atoms): 107 to 960 s each on 16 vCPUs (AMD EPYC, Intel Xeon).", "HSE06 single point, 4 runs (161 atoms): 423 to 945 s each on 16 vCPUs (AMD EPYC, Intel Xeon)."]}